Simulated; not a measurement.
{"formula": "ScMg3Pd6", "space_group": "P2_1/m", "property": "Bader charges", "method": {"name": "r²SCAN, with Bader's analysis of the density", "program": "our DFT code", "known_error": "In our tests on over 100 crystals, our DFT code's and VASP's mean charges of an element differed by 0.01 e in the median, and by about 0.3 e at most, in perchlorates, where our DFT code's match a calculation with all the electrons."}, "notes": ["Sites are numbered by element in the order of the structure's list, and are given only where an element's atoms differ by 0.05 e or more.", "A Bader charge is not an oxidation state: in a salt it's usually smaller, and in an alloy it also counts how the atoms share the space.", "Our own script averages the atoms' charges, and gives any maximum of the density on a bond between two like atoms of a non-metal or metalloid to those atoms.", "Electrons between the atoms, as in an electride, count as an atom's unless the density has a maximum there."], "values": {"mean_charges_e": {"Sc": 1.64, "Mg": 1.58, "Pd": -1.06}, "charges_of_unlike_sites_e": {"Pd1": -1.17, "Pd2": -1.19, "Pd3": -1.29, "Pd4": -1.21, "Pd5": -0.55, "Pd6": -0.95}, "mean_basin_volumes_Å3": {"Sc": 10.3, "Mg": 5.5, "Pd": 21.9}}, "structure": {"cell": {"a": 8.309, "b": 4.173, "c": 9.181, "beta": 97.31}, "sites": [["Sc", "2e", 0.0616, 0.25, 0.3775], ["Mg", "2e", 0.2463, 0.25, 0.0216], ["Mg", "2e", 0.4488, 0.25, 0.6028], ["Mg", "2e", 0.6531, 0.25, 0.1916], ["Pd", "2e", 0.1549, 0.25, 0.7054], ["Pd", "2e", 0.3689, 0.25, 0.3079], ["Pd", "2e", 0.5424, 0.25, 0.8983], ["Pd", "2e", 0.7462, 0.25, 0.4908], ["Pd", "2e", 0.8474, 0.25, 0.7913], ["Pd", "2e", 0.9402, 0.25, 0.0918]], "relaxed_in": "r²SCAN", "starting_structure": "a calculated one from the Alexandria database"}, "ground_state": {"method": "r²SCAN", "program": "our DFT code", "energy_above_hull_meV_per_atom": 40, "magnetic_order": "none"}, "run_times": {"this_property": ["Our DFT code, r²SCAN single point with Bader charges (20 atoms, 300 k-points): 34 s on 16 vCPUs (Intel Xeon)."]}}